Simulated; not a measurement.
{"formula": "AgNO3", "space_group": "R3c", "property": "band gap under pressure", "method": {"name": "r²SCAN, from cells of slightly less and more volume with the shape and atoms relaxed, at 0 K", "program": "dft", "known_error": "In our tests of r²SCAN on nine mostly stiff crystals without moments, the gap's dE/d ln V was on average 1.0 eV from the measured one and its dE/dP 7 meV per GPa, though a soft crystal's error per GPa can be many times that."}, "notes": ["The remaining notes are on the crystal's structure and ground state.", "r²SCAN puts Cu's and Ag's filled d levels too high, so such a compound's gap is typically 0.8 to 1.5 eV too narrow, and can close."], "caution": "Some of these results are doubtful; see the notes after them.", "values": {"gap_slope_with_pressure_meV_per_GPa": -19.4, "gap_slope_with_log_volume_eV": 0.54, "least_direct_gap_slope_with_log_volume_eV": -0.87, "hydrostatic_bulk_modulus_GPa": 28.1}, "measured": ["Measured on AgNO3 (Pbca): bulk modulus 28.8 GPa."], "structure": {"cell": {"a": 5.155, "c": 16.389}, "sites": [["Ag", "6a", 0, 0, 0], ["N", "6a", 0, 0, 0.2246], ["O", "18b", 0.1264, 0.398, 0.3906]], "relaxed_in": "r²SCAN", "starting_structure": "a calculated one from the Materials Project"}, "ground_state": {"method": "r²SCAN", "program": "dft", "energy_above_hull_meV_per_atom": 0, "band_gap_eV": 2.22, "magnetic_order": "none"}, "notes_on_the_results": {"notes": ["With 2% less and more volume (steps of 0.02 in ln V), and the shape and atoms relaxed, the pressure changes by +0.61 and −0.51 GPa, which is a bulk modulus of 28.1 GPa. Each 1% of volume changes a by 0.10% and c by 0.80%.", "The r²SCAN gap changes by −12 meV when squeezed and by +10 meV when stretched, so dE/d ln V is 0.54 eV and dE/dP is −19.4 meV per GPa.", "The least direct gap changes by +16 meV when squeezed and by −19 meV when stretched, so its dE/d ln V is −0.87 eV and its dE/dP is 30.9 meV per GPa.", "A slope of under 1 eV in the volume is within the method's error, so even its sign is unsure."]}, "run_times": {"this_property": ["r²SCAN relaxation in a fixed cell, 5 runs (10 atoms, 320 k-points): from 7 s (1 step) to 28 s (7 steps) on 16 vCPUs (AMD EPYC), summing to 85 s.", "r²SCAN single point with band energies, 3 runs (10 atoms, 108 k-points, bands at 41 k-points): 13 s each on 4 vCPUs (Intel Xeon), summing to 39 s.", "Together these used 25 vCPU-minutes."]}}